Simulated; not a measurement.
{"formula": "WGe2", "space_group": "Pnma", "property": "Raman spectrum", "method": {"name": "harmonic modes at Γ, from force constants by perturbation theory in r²SCAN", "program": "The DFT code, with our own scripts for the modes and their symmetries", "known_error": "In our tests on 8 metals, half of 23 measured Raman lines were met within 2.1%, but three were 13 to 15% off."}, "notes": ["Only a few kinds of bond are examined in naming a mode's motion, so it may also stretch others.", "The lines' areas aren't calculated.", "The k-points can move a metal's low modes far: in our tests a denser mesh raised one by half in one metal, and made a large imaginary one real in another.", "The values leave out spin–orbit coupling."], "caution": "Some of these results are doubtful; see the notes after them.", "values": {"lines_allowed_by_symmetry": 18, "strongest_line_cm-1": null, "strongest_line_percent_of_area": null, "strongest_line_efficiency_1e-9_per_cm_per_sr": null, "total_efficiency_1e-9_per_cm_per_sr": null, "lines": [{"frequency_cm-1": 119, "symmetry": "B1g", "kinetic_energy_and_motion": "W 76%, Ge 24%"}, {"frequency_cm-1": 123, "symmetry": "Ag", "kinetic_energy_and_motion": "W 72%, Ge 28%"}, {"frequency_cm-1": 130, "symmetry": "Ag", "kinetic_energy_and_motion": "W 68%, Ge 32%"}, {"frequency_cm-1": 133, "symmetry": "B3g", "kinetic_energy_and_motion": "W 91%"}, {"frequency_cm-1": 151, "symmetry": "B2g", "kinetic_energy_and_motion": "W 64%, Ge 36%"}, {"frequency_cm-1": 179, "symmetry": "Ag", "kinetic_energy_and_motion": "Ge 99%"}, {"frequency_cm-1": 185, "symmetry": "B2g", "kinetic_energy_and_motion": "W 79%, Ge 21%"}, {"frequency_cm-1": 187, "symmetry": "B3g", "kinetic_energy_and_motion": "Ge 96%"}, {"frequency_cm-1": 193, "symmetry": "B1g", "kinetic_energy_and_motion": "Ge 85%, W 15%; stretches W–Ge"}, {"frequency_cm-1": 198, "symmetry": "B2g", "kinetic_energy_and_motion": "Ge 93%"}, {"frequency_cm-1": 207, "symmetry": "Ag", "kinetic_energy_and_motion": "Ge 70%, W 30%; stretches W–Ge"}, {"frequency_cm-1": 213, "symmetry": "B2g", "kinetic_energy_and_motion": "Ge 57%, W 43%"}, {"frequency_cm-1": 244, "symmetry": "B2g", "kinetic_energy_and_motion": "Ge 94%"}, {"frequency_cm-1": 246, "symmetry": "Ag", "kinetic_energy_and_motion": "Ge 80%, W 20%; stretches W–Ge"}, {"frequency_cm-1": 249, "symmetry": "B1g", "kinetic_energy_and_motion": "Ge 91%; stretches Ge–Ge and W–Ge"}, {"frequency_cm-1": 252, "symmetry": "B3g", "kinetic_energy_and_motion": "Ge 95%; stretches Ge–Ge"}, {"frequency_cm-1": 279, "symmetry": "B2g", "kinetic_energy_and_motion": "Ge 98%; stretches Ge–Ge"}, {"frequency_cm-1": 282, "symmetry": "Ag", "kinetic_energy_and_motion": "Ge 91%; stretches Ge–Ge and W–Ge"}], "optical_modes_by_where_symmetry_allows_them": {"Raman": "6Ag + 3B1g + 6B2g + 3B3g", "infrared": "5B1u + 2B2u + 5B3u", "neither Raman nor infrared": "3Au"}}, "structure": {"cell": {"a": 6.377, "b": 3.466, "c": 8.539}, "sites": [["W", "4c", 0.2486, 0.25, 0.1706], ["Ge", "4c", 0.0645, 0.25, 0.8685], ["Ge", "4c", 0.1337, 0.25, 0.4598]], "relaxed_in": "r²SCAN", "starting_structure": "a calculated one from the Materials Project"}, "ground_state": {"method": "r²SCAN", "program": "dft", "energy_above_hull_meV_per_atom": 69, "magnetic_order": "none"}, "notes_on_the_results": {"notes": ["In r²SCAN the crystal has no gap, so any laser would be in resonance.", "A separate calculation of its harmonic spectrum, by frozen waves, found no imaginary mode at its own wavevectors.", "The remaining notes are on the crystal's structure and ground state.", "Learned potentials relaxed some other structures of this formula and put them higher, and DFT didn't calculate them, so one may still be lower."]}, "run_times": {"this_property": ["r²SCAN DFPT Γ-point phonons with their ground state (12 atoms, 490 k-points): 18 min on 16 vCPUs (AMD EPYC)."]}}